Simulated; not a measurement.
{"formula": "Ba2PtIn2", "space_group": "C2/m", "property": "orbital make-up of the electronic states", "method": {"name": "r²SCAN, with Löwdin's projections of the states", "program": "our DFT code", "known_error": "In our tests on 61 crystals, our DFT code and VASP agreed within 0.05 eV on a centre and 1 point on a share nine times in ten, but another choice of orbitals often changes a share by 10 to 60% of itself, and typically moves a centre by 0.1 eV, or by 0.3 for an early metal's d and 0.7 for a metal's p."}, "notes": ["Our DFT code projects the states on free atoms' orbitals, made orthogonal by Löwdin's method, and our own script averages over energy, so counts and shares are approximate.", "A shell's centre is the mean energy of the middle 80% of its filled states, over all its element's atoms, and its marks are the means around their 10% and 90% points. Its count includes its share of the bonds, so a formally empty shell has one too.", "Energies are from the Fermi level, and states are counted down to −12 eV, or −17 for Ba 5p, In 5s and In 5p. A shell may have gaps between its marks, so its centre is a mean and needn't be a level. Weight in a distant band can pull a mark far out, and the centre too.", "Densities of states are of both spins, and are converged to about 5%, except beside narrow peaks and in dips. Those at the Fermi level are averaged over about 0.1 eV, so beside a steep edge they take in its tail.", "The rest of the states lies in shells that aren't named, such as most elements' outer s, or in no orbital, as between the atoms. Most metals' empty p shells aren't projected on, so their neighbours' counts and shares take in part of that weight.", "The empty d shell of Ba is projected on for the shares, and not for the counts.", "The d shell of Ba is wide enough to take in part of the neighbours' states, so its weight at the Fermi level can be too high.", "These states are calculated without spin–orbit coupling, which would split Ba 5p, In 5p and Pt 5d."], "structure": {"cell": {"a": 13.046, "b": 4.395, "c": 12.576, "beta": 114.16}, "sites": [["Ba", "4i", 0.0045, 0, 0.1572], ["Ba", "4i", 0.1942, 0, 0.6254], ["Pt", "4i", 0.3214, 0, 0.1781], ["In", "4i", 0.3024, 0, 0.9409], ["In", "4i", 0.4786, 0, 0.6137]], "relaxed_in": "r²SCAN", "starting_structure": "a calculated one from the Alexandria database"}, "values": {"filled_shells": {"Ba 5p": {"electrons_per_atom": 5.9, "centre_eV": -14.0, "lower_mark_eV": -14.4, "upper_mark_eV": -13.8}, "Pt 5d": {"electrons_per_atom": 9.2, "centre_eV": -2.94, "lower_mark_eV": -3.8, "upper_mark_eV": -2.1}, "In 5s": {"electrons_per_atom": 1.5, "centre_eV": -5.19, "lower_mark_eV": -7.2, "upper_mark_eV": -1.8}, "In 5p": {"electrons_per_atom": 2.5, "centre_eV": -1.83, "lower_mark_eV": -6.5, "upper_mark_eV": -0.2}}, "states_at_the_fermi_level_per_eV_per_atom": 0.7, "mean_states_per_eV_per_atom_in_ranges_from_the_fermi_level": {"−1.5 to 0 eV": 0.54, "−0.3 to 0 eV": 0.71, "0 to 0.3 eV": 0.66, "0 to 1.5 eV": 0.74}, "shares_at_the_fermi_level_percent": {"In 5p": 47, "Ba 5d": 35, "Pt 5d": 7, "In 5s": 2, "the rest": 9}, "states_at_the_fermi_level_per_eV_per_atom_of_its_element": {"Ba 5d": 0.6, "Pt 5d": 0.25, "In 5s": 0.042, "In 5p": 0.81}}, "ground_state": {"method": "r²SCAN", "program": "our DFT code", "energy_above_hull_meV_per_atom": 54, "magnetic_order": "none"}, "notes_on_the_results": {"notes": ["Within 1.5 eV of the Fermi level the density of states, per eV and atom and averaged over about 0.1 eV, is highest (1.00) at +1.35 eV. Within 1.5 eV of the Fermi level it is lowest (0.22) at −1.45 eV."]}, "run_times": {"this_property": ["Our DFT code, r²SCAN single point with density of states, 2 runs (10 atoms, 9×9×9 k-mesh, 16×16×16 k-mesh for the density of states): 3.0 min each on 16 vCPUs (AMD EPYC).", "Of these, the runs added for the analysis of the shells (methods run: r²SCAN) used 48 vCPU-minutes.", "Of these, the runs added for the analysis of the Fermi level (methods run: r²SCAN) used 49 vCPU-minutes.", "A calculation may also rest on runs that weren't added for it."]}}